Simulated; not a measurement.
{"what": "Modifying a surface, as before an etch: added H, on bare Pd(100)", "coverage": "32 H atoms in the cell, which is 26.4 per nm², or 2 for each (1×1) cell of the unreconstructed face", "series": "The coverage changes, through 1, 4, 8, 12, 16, 24 and 32 in the cell.", "method": "Plane-wave PAW DFT in our DFT code, with a smooth cutoff centred on 570 eV, a Γ-centred 3×3 mesh, a dipole correction, and Gaussian smearing of 0.2 eV, extrapolated to zero. Slabs and gases were relaxed in r²SCAN+rVV10. RPBE and rev-vdW-DF2 are single points on the r²SCAN+rVV10 structures and lattice, and of those only rev-vdW-DF2 has dispersion. The cell keeps the untreated lattice, so a modified layer can be strained. Energies have no zero-point, thermal or spin–orbit terms, and none is a barrier. Each slab's energy had a search for lower electronic states, spin-polarised ones included. Each gas is the lowest of a few shapes, in each functional's own lowest spin, which needn't be the measured ground state.", "starting_surface": "Pd₈₀, over 121.1 Å². The slab was cut from the bulk crystal, with 5 atomic layers. The lowest 2 are held at the bulk's places.", "search": "Basin hopping with short anneals, on the learned potentials PET-MAD-XS and PET-MAD-S (1.6), which have no spin, tried 28,185 structures, with the added atoms on the surface, in its bonds and beneath it. From the lowest, 400 more were tried on another learned potential. The lowest structures with other added elements were also tried here, first on a learned potential. The surface's own atoms could move, but none was added or lost. A structure didn't count if a molecule had come off (but for a hydride that hydrogen bonds hold), if two like added atoms had bonded, if one lay among the held atoms, or if it stood over 6 Å above the starting top. DFT calculated 20 of them and relaxed 9, with PET-MAD-S choosing the optimiser's steps. The lowest in this cell needn't be the real surface's form, nor one that it can reach.", "known_errors": "This kind's check against measurements passed for structures, and missed for energies and levels. In r²SCAN+rVV10, 25 bond lengths of adatoms on metals, Si and Ge were off by a mean 1.3% (0.03 Å), and the commonest site was right in all 30 layers, though for I on Ni(100) the lowest structure was a rebuilt one, and not the measured overlayer. It overbound H, O, Cl and I on metals by a mean 12% of the bond to the free atom (0.41 eV in 14 cases, against a mark of 8%), and by 28% in the four with a halogen. On those 14, rev-vdW-DF2 erred by 12% and RPBE by 5%. They take the lowest calculated coverage, which can be below the measured one. In r²SCAN+rVV10, eight changes of a work function, ionisation energy or electron affinity were off by a mean 38% (0.51 eV, against a mark of 25%), and 11 of 12 measured signs were right. The largest error was 87% (2.6 eV), for O on diamond, where the search found a rebuilt layer that the real surface needn't have. Against nine measured enthalpies of reactions among main-group gases, the bare electronic energies were off by a mean 2% (0.16 eV) in r²SCAN+rVV10, 8% in RPBE, 5% in rev-vdW-DF2 and 2% in HSE06. Against four of tungsten's fluorides, which also lack spin–orbit coupling, r²SCAN+rVV10 overbound by a mean 7% (0.9 eV). Removal energies haven't been checked against measurements, and aren't etch rates. They can jump by several eV between coverages, with how well the hole heals. Of about 1,600 whose remaining atoms another calculation also reached, a fifth were over 10% lower with the rest in its lowest known form. RPBE's removal energies can be far below the others'. In one test each on Si, TiN and HfO₂, relaxing the slabs in RPBE at its own volume raised them by 1, 5 and 19% (up to 0.65 eV), which closed under a fifth of that difference. A second search, twice as hard and from another seed, ended over 0.05 eV a cell above or below the first in 3 of 78 plain overlayers, and in 33 of 76 rebuilt layers. Those 33 differed by a median 3% of the mean reaction energy (0.04 eV), and four by over 10%. On the same structures and one k-point, VASP differed from our DFT code by a mean 0.7% in both 173 reaction energies (0.01 eV) and 100 removal energies (0.03 eV). Lower structures can still have been missed. A rebuilt layer's shift of levels depends on the structure that its search ended in, which all the methods share. In 76 such layers a second search moved it by a mean 22% (0.24 eV) in r²SCAN+rVV10, and by up to 2 eV, with a change of sign. It moved 78 plain overlayers' shifts by a mean 4%, and seven of those by 0.05 to 0.5 eV.", "doubts": ["Some of these results are doubtful; see the notes after them."], "lowest_structure_in_r²SCAN+rVV10": "Back bonds broken in the cell: 0. Added atoms that lie beneath a neighbour: 12.", "reaction_energies_eV (negative is downhill)": [{"reaction": "1/2 H₂(g) → H(surface)", "mean_from_the_starting_surface": {"r²SCAN+rVV10": -0.38, "RPBE": -0.17, "rev-vdW-DF2": -0.3}, "methods_on_its_sign": "they agree", "mean_from_24_to_32_in_the_cell": {"r²SCAN+rVV10": -0.27, "RPBE": -0.07, "rev-vdW-DF2": -0.17}}, {"reaction": "H(g) → H(surface)", "mean_from_the_starting_surface": {"r²SCAN+rVV10": -2.72, "RPBE": -2.46, "rev-vdW-DF2": -2.73}, "methods_on_its_sign": "they agree"}], "taking_off_an_atom": {"about": "The energy to take one atom of the surface into the gas, alone or with ligands from within 5 Å. PET-MAD-S ranked up to 12 unlike atoms that have enough within that reach, mostly with only their own and the nearest others, and DFT relaxed what the easiest of those left behind. That had no further search, so each value is an upper bound on its reaction's energy in this cell. A lone atom was taken from a modified site. Bonds and moves are net changes, since a like atom can drop into the hole. Only these products were tried.", "from_this_surface": [{"leaves_as": "Pd(g)", "its_unpaired_electrons_in_r²SCAN+rVV10": 0, "energy_eV": {"r²SCAN+rVV10": 4.98, "RPBE": 3.52, "rev-vdW-DF2": 4.55}, "methods_on_the_sign": "they agree", "bonds_cut": {"Pd–Pd": 8, "Pd–H": 4}, "atoms_tried": 2, "largest_move_of_the_rest_Å": 0.32, "doubts": ["Some of these results are doubtful; see the notes after them."], "notes_on_the_results": {"doubts": ["It's magnetic in r²SCAN+rVV10 (9.5 μB over all atoms) but hardly or not at all in RPBE, so that may be r²SCAN's known excess of magnetism.", "In r²SCAN+rVV10 the program warned of: unconfirmed state.", "In RPBE the program warned of: unconfirmed state.", "In rev-vdW-DF2 the program warned of: unconfirmed state."]}}], "from_the_starting_surface": [{"leaves_as": "Pd(g)", "its_unpaired_electrons_in_r²SCAN+rVV10": 0, "energy_eV": {"r²SCAN+rVV10": 5.07, "RPBE": 3.61, "rev-vdW-DF2": 4.66}, "methods_on_the_sign": "they agree", "bonds_cut": {"Pd–Pd": 8}, "atoms_tried": 1, "largest_move_of_the_rest_Å": 0.07, "doubts": ["Some of these results are doubtful; see the notes after them."], "notes_on_the_results": {"doubts": ["It's magnetic in r²SCAN+rVV10 (28.3 μB over all atoms) but hardly or not at all in RPBE, so that may be r²SCAN's known excess of magnetism.", "In r²SCAN+rVV10 the program warned of: unconfirmed state.", "In RPBE the program warned of: unconfirmed state.", "In rev-vdW-DF2 the program warned of: unconfirmed state."]}}]}, "the_modified_layer": {"about": "All in r²SCAN+rVV10, as means over each group. For the surface's own atoms, two numbers are the values before and after the modification. Bonds are judged by distance. A back bond joins two of the starting surface's atoms, other than H and terminal groups, and counts as broken once it's 25% longer or another atom has gone into it. ICOHP (more negative for a stronger covalent bond, and not a bond energy) and the bond order ICOBI come from our DFT code's own, still provisional projection, and compare only between bonds of the same elements. Bader's charges are left out where their basins are in doubt. Löwdin's depend on the projection, and show only trends.", "added_atoms": [{"atoms": "12 H, bonded to 4 Pd, with at least one of those over 0.6 Å above it", "height_over_those_Å": 0.02, "Bader_charge_e": -0.09, "Löwdin_charge_e": -0.15, "H–Pd": {"length_Å": 1.793, "ICOHP_eV": -1.54, "ICOBI": 0.19}}, {"atoms": "12 H, bonded to 5 Pd", "height_over_those_Å": 0.41, "Bader_charge_e": -0.1, "Löwdin_charge_e": -0.16, "H–Pd": {"length_Å": 1.995, "range_Å": [1.75, 2.27], "ICOHP_eV": -1.1, "ICOBI": 0.15}}, {"atoms": "8 H, bonded to 4 Pd", "height_over_those_Å": 0.24, "Bader_charge_e": -0.12, "Löwdin_charge_e": -0.18, "H–Pd": {"length_Å": 1.957, "ICOHP_eV": -1.24, "ICOBI": 0.17}}], "lowest_and_highest_added_atom_over_the_starting_top_Å": [-2.69, 0.77], "mean_distance_to_the_nearest_like_added_atom_Å": {"H": 2.75}, "the_surface's_atoms": [{"atoms": "4 Pd, bonded to 1 H of the added atoms", "rise_Å": 0.06, "Bader_charge_e": [0.01, 0.01], "change_of_Löwdin_charge_e": 0.03, "size_of_the_Hirshfeld_moment_μB": [0.44, 0.12], "back_bonds_an_atom": {"before": 12.0, "kept": 12.0}, "kept_back_bonds": {"to": "Pd", "length_Å": [2.75, 2.829], "ICOHP_eV": [-0.86, -0.72], "ICOBI": [0.14, 0.122]}}, {"atoms": "12 Pd, bonded to 2 H of the added atoms", "rise_Å": 0.03, "Bader_charge_e": [0.01, 0.06], "change_of_Löwdin_charge_e": 0.08, "size_of_the_Hirshfeld_moment_μB": [0.44, 0.1], "back_bonds_an_atom": {"before": 12.0, "kept": 12.0}, "kept_back_bonds": {"to": "Pd", "length_Å": [2.75, 2.842], "ICOHP_eV": [-0.86, -0.67], "ICOBI": [0.14, 0.116]}}, {"atoms": "16 Pd, bonded to 3 H of the added atoms", "rise_Å": 0.37, "Bader_charge_e": [0.03, 0.09], "change_of_Löwdin_charge_e": 0.08, "size_of_the_Hirshfeld_moment_μB": [0.39, 0.01], "back_bonds_an_atom": {"before": 12.0, "kept": 12.0}, "kept_back_bonds": {"to": "Pd", "length_Å": [2.746, 2.864], "ICOHP_eV": [-0.85, -0.58], "ICOBI": [0.146, 0.107]}}, {"atoms": "16 Pd, bonded to 4 H of the added atoms", "rise_Å": 0.52, "Bader_charge_e": [-0.03, 0.06], "change_of_Löwdin_charge_e": 0.17, "size_of_the_Hirshfeld_moment_μB": [0.28, 0], "back_bonds_an_atom": {"before": 8.0, "kept": 8.0}, "kept_back_bonds": {"to": "Pd", "length_Å": [2.745, 2.8], "ICOHP_eV": [-0.94, -0.6], "ICOBI": [0.176, 0.126]}}], "broken_back_bonds_in_the_cell": 0, "the_cell's_net_and_summed_absolute_moments_μB": {"before": [28.15, 28.3], "after": [9.6, 9.6], "note": "7.8 of that last sum lies on the held atoms at the slab's back, and not in the modified layer."}}, "levels_eV": {"work_function_before_and_after": {"r²SCAN+rVV10": [5.14, 5.31], "RPBE": [4.9, 5.03], "rev-vdW-DF2": [5.39, 5.49]}, "its_change": {"r²SCAN+rVV10": 0.18, "RPBE": 0.13, "rev-vdW-DF2": 0.1}}, "other_structures": {"others_that_r²SCAN+rVV10_relaxed_to_within_0.01_to_0.2_eV_a_cell": 3, "some_with_other_sites_or_bonds (which needn't be the next lowest)": [{"r²SCAN+rVV10_energy_above_this_one_eV_a_cell": 0.16, "added_atoms": "11 H bonded to 5 Pd; 10 H bonded to 4 Pd, with at least one of those over 0.6 Å above it; 9 H bonded to 4 Pd; 2 H bonded to 5 Pd, with at least one of those over 0.6 Å above it. Broken bonds of the surface's own: 0."}, {"r²SCAN+rVV10_energy_above_this_one_eV_a_cell": 1.15, "added_atoms": "16 H bonded to 4 Pd; 16 H bonded to 5 Pd. Broken bonds of the surface's own: 0."}]}, "structure": {"about": "Relaxed in r²SCAN+rVV10, in Cartesian Å, and without its 32 deepest atoms.", "cell": [[11.004, 0.0, 0.0], [0.0, 11.004, 0.0], [0.0, 0.0, 27.0]], "added": ["H 0.00 0.00 10.52", "H 0.00 2.75 10.52", "H 0.00 8.25 10.52", "H 8.25 5.50 10.52", "H 0.00 5.50 10.52", "H 8.25 8.25 10.52", "H 8.25 2.75 10.52", "H 8.25 11.00 10.52", "H 5.50 5.51 10.49", "H 5.50 8.25 10.49", "H 2.75 0.00 10.49", "H 5.50 2.75 10.49", "H 5.51 0.00 10.49", "H 2.75 2.75 10.49", "H 2.75 8.26 10.49", "H 2.75 5.50 10.49", "H 9.63 1.37 7.70", "H 9.63 4.12 7.70", "H 9.65 9.63 7.70", "H 9.60 6.87 7.70", "H 4.13 0.00 7.08", "H 4.12 5.50 7.08", "H 4.13 2.75 7.08", "H 4.13 8.25 7.08", "H 1.38 8.25 7.07", "H 1.38 5.50 7.07", "H 6.87 11.00 7.07", "H 6.87 8.25 7.07", "H 6.87 2.75 7.07", "H 1.39 2.75 7.07", "H 6.87 5.50 7.07", "H 1.39 11.00 7.07"], "others": ["Pd 9.63 4.12 10.31", "Pd 9.62 6.87 10.31", "Pd 9.63 1.37 10.31", "Pd 9.63 9.62 10.31", "Pd 4.13 4.13 10.27", "Pd 4.12 6.88 10.27", "Pd 4.13 1.38 10.27", "Pd 4.13 9.63 10.27", "Pd 1.37 1.38 10.26", "Pd 6.89 4.13 10.26", "Pd 6.89 9.63 10.26", "Pd 6.88 6.88 10.26", "Pd 1.37 9.63 10.26", "Pd 1.37 4.13 10.26", "Pd 1.36 6.88 10.26", "Pd 6.89 1.38 10.26", "Pd 2.75 0.00 8.21", "Pd 2.75 2.76 8.21", "Pd 5.51 5.50 8.21", "Pd 2.74 8.26 8.21", "Pd 2.74 5.51 8.21", "Pd 5.51 8.26 8.21", "Pd 5.51 2.75 8.21", "Pd 5.51 0.00 8.21", "Pd 8.28 5.50 8.18", "Pd 10.98 2.75 8.18", "Pd 8.28 8.25 8.18", "Pd 10.98 11.00 8.18", "Pd 8.28 2.75 8.18", "Pd 8.28 11.00 8.18", "Pd 10.97 5.50 8.18", "Pd 10.98 8.25 8.18", "Pd 9.63 1.37 5.95", "Pd 9.63 4.13 5.95", "Pd 9.63 9.63 5.95", "Pd 9.63 6.88 5.95", "Pd 4.13 1.38 5.92", "Pd 4.13 6.88 5.92", "Pd 4.13 4.13 5.92", "Pd 4.13 9.63 5.92", "Pd 1.37 6.88 5.91", "Pd 6.88 9.63 5.91", "Pd 1.37 1.38 5.91", "Pd 6.88 4.13 5.91", "Pd 6.88 1.38 5.91", "Pd 1.37 4.13 5.91", "Pd 1.37 9.63 5.91", "Pd 6.88 6.88 5.91"]}, "notes_on_the_results": {"doubts": ["It's magnetic in r²SCAN+rVV10 (9.6 μB over all atoms) but hardly or not at all in RPBE, so that may be r²SCAN's known excess of magnetism.", "In r²SCAN+rVV10 the program warned of: unconfirmed state.", "In RPBE the program warned of: unconfirmed state.", "In rev-vdW-DF2 the program warned of: unconfirmed state.", "Of the starting surface: It's magnetic in r²SCAN+rVV10 (28.3 μB over all atoms) but hardly or not at all in RPBE, so that may be r²SCAN's known excess of magnetism.", "Of the starting surface: In r²SCAN+rVV10 the program warned of: unconfirmed state.", "Of the starting surface: In RPBE the program warned of: unconfirmed state.", "Of the starting surface: In rev-vdW-DF2 the program warned of: unconfirmed state."]}, "run_times": ["r²SCAN+rVV10 relaxation of the starting surface in our DFT code, with other functionals' single points (80 atoms): 10,379 s on 16 vCPUs (Intel Xeon).", "r²SCAN+rVV10 relaxations of a gas in our DFT code, with other functionals' single points, 3 runs (1 to 2 atoms): 29 to 261 s each on 8 vCPUs (AMD EPYC).", "relaxations with the treatment undone, on the learned potential PET-MAD-S (1.6): 14 s on 32 vCPUs (AMD EPYC 9755).", "r²SCAN+rVV10 relaxations of the surfaces that products leave behind, in our DFT code, with other functionals' single points, 2 runs (79 to 111 atoms): 2,116 to 3,954 s each on 32 vCPUs (AMD EPYC, Intel Xeon 6975P-C).", "basin hopping on the learned potentials PET-MAD-XS and PET-MAD-S (1.6), 2 runs (112 atoms): 2,566 to 3,185 s each on 16 vCPUs (AMD EPYC).", "random changes to structures, with no calculation, 2 runs: 9 to 10 s each on 4 vCPUs (AMD EPYC).", "relaxations with a learned potential, and not DFT, 3 runs (112 atoms): 1 to 18 s each on one shared H100.", "r²SCAN+rVV10 relaxations of a coverage's candidates in our DFT code, with other functionals' single points (112 atoms): 15,862 s on 32 vCPUs (Intel Xeon 6975P-C)."]}